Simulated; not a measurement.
{"formula": "C14H15NO5", "space_group": "P-1", "property": "electric field gradients and quadrupole couplings", "method": {"name": "r²SCAN+rVV10", "program": "dft", "known_error": "In our tests on 74 crystals, 83 quadrupole couplings of various elements lay typically 10% from the measured ones, and within 25% four times in five, though small ones can be far off."}, "notes": ["The gradients are for atoms at rest. Vzz is the tensor's principal value of largest size. A coupling is the size of eQVzz/h, for the isotope's tabulated quadrupole moment Q (Stone, IAEA, INDC(NDS)-0833, 2021). A site's number counts its element's sites in the structure's order.", "Our tests had no ²H, and no ¹⁴N in a molecule. Where water or a CH₃, NH₃ or NH₄ group turns, a measured coupling is an average, and can be far smaller.", "The remaining notes are on the crystal's structure and ground state.", "In a crystal of molecules, the gap in r²SCAN+rVV10 was typically 35 to 45% narrower than by G₀W₀ in our tests."], "caution": "Some of these results are doubtful; see the notes after them.", "structure": {"cell": {"a": 6.031, "b": 9.19, "c": 11.851, "alpha": 95.25, "beta": 102.2, "gamma": 102.87}, "sites": [["C", "2i", 0.0065, 0.1014, 0.1358], ["C", "2i", 0.0698, 0.3117, 0.8312], ["C", "2i", 0.0731, 0.9463, 0.6471], ["C", "2i", 0.0812, 0.5719, 0.6932], ["C", "2i", 0.148, 0.1278, 0.3442], ["C", "2i", 0.175, 0.4345, 0.6736], ["C", "2i", 0.1599, 0.7469, 0.2463], ["C", "2i", 0.1886, 0.1508, 0.2351], ["C", "2i", 0.1818, 0.7602, 0.3705], ["C", "2i", 0.2151, 0.975, 0.8564], ["C", "2i", 0.2544, 1.0011, 0.7472], ["C", "2i", 0.2886, 0.6409, 0.0299], ["C", "2i", 0.3847, 0.4661, 0.6216], ["C", "2i", 0.3525, 0.8194, 0.2027], ["H", "2i", 0.0355, 0.1241, 0.0514], ["H", "2i", 0.0349, 0.6146, 0.6109], ["H", "2i", 0.0722, 0.4542, 0.2705], ["H", "2i", 0.1102, 0.9608, 0.5628], ["H", "2i", 0.1332, 0.6367, -0.0375], ["H", "2i", 0.2153, 0.6606, 0.7539], ["H", "2i", 0.2886, 0.1666, 0.4222], ["H", "2i", 0.3536, 1.0141, 0.9345], ["H", "2i", 0.3617, 0.207, 0.227], ["H", "2i", 0.3407, 0.5145, 0.5417], ["H", "2i", 0.4336, 0.6229, 0.994], ["H", "2i", 0.2494, 0.5585, 0.0877], ["H", "2i", 0.436, 0.3619, 0.6019], ["H", "2i", 0.4912, 0.0591, 0.644], ["H", "2i", 0.5297, 0.5472, 0.6826], ["O", "2i", -0.0006, 0.6824, 0.4081], ["O", "2i", 0.128, 0.3004, 0.9339], ["O", "2i", 0.2437, 0.3783, 0.7804], ["O", "2i", 0.3488, 0.8376, 0.4466], ["O", "2i", 0.3708, 0.7917, 0.0947], ["N", "2i", 0.471, 0.0753, 0.7278]], "relaxed_in": "r²SCAN+rVV10", "starting_structure": "a measured one from the Crystallography Open Database"}, "values": {"sites": {"C1": {"Vzz_1e21_V_per_m2": 3.34, "asymmetry": 0.11}, "C2": {"Vzz_1e21_V_per_m2": -3.33, "asymmetry": 0.58}, "C3": {"Vzz_1e21_V_per_m2": 2.47, "asymmetry": 0.3}, "C4": {"Vzz_1e21_V_per_m2": 0.88, "asymmetry": 0.41}, "C5": {"Vzz_1e21_V_per_m2": 3.08, "asymmetry": 0.05}, "C6": {"Vzz_1e21_V_per_m2": -4.51, "asymmetry": 0.84}, "C7": {"Vzz_1e21_V_per_m2": -1.91, "asymmetry": 0.2}, "C8": {"Vzz_1e21_V_per_m2": 2.7, "asymmetry": 0.26}, "C9": {"Vzz_1e21_V_per_m2": -3.3, "asymmetry": 0.69}, "C10": {"Vzz_1e21_V_per_m2": 2.57, "asymmetry": 0.35}, "C11": {"Vzz_1e21_V_per_m2": -3.14, "asymmetry": 0.18}, "C12": {"Vzz_1e21_V_per_m2": 5.81, "asymmetry": 0.08}, "C13": {"Vzz_1e21_V_per_m2": 0.85, "asymmetry": 0.19}, "C14": {"Vzz_1e21_V_per_m2": -2.73, "asymmetry": 0.59}, "H1": {"Vzz_1e21_V_per_m2": 2.77, "asymmetry": 0.06, "isotope": "2H", "quadrupole_coupling_size_MHz": 0.192, "highest_NQR_line_MHz": 0.147}, "H2": {"Vzz_1e21_V_per_m2": 2.75, "asymmetry": 0.03, "isotope": "2H", "quadrupole_coupling_size_MHz": 0.19, "highest_NQR_line_MHz": 0.144}, "H3": {"Vzz_1e21_V_per_m2": 2.83, "asymmetry": 0.03, "isotope": "2H", "quadrupole_coupling_size_MHz": 0.195, "highest_NQR_line_MHz": 0.148}, "H4": {"Vzz_1e21_V_per_m2": 2.86, "asymmetry": 0.09, "isotope": "2H", "quadrupole_coupling_size_MHz": 0.198, "highest_NQR_line_MHz": 0.153}, "H5": {"Vzz_1e21_V_per_m2": 2.8, "asymmetry": 0.1, "isotope": "2H", "quadrupole_coupling_size_MHz": 0.194, "highest_NQR_line_MHz": 0.15}, "H6": {"Vzz_1e21_V_per_m2": 2.81, "asymmetry": 0.03, "isotope": "2H", "quadrupole_coupling_size_MHz": 0.194, "highest_NQR_line_MHz": 0.147}, "H7": {"Vzz_1e21_V_per_m2": 2.82, "asymmetry": 0.06, "isotope": "2H", "quadrupole_coupling_size_MHz": 0.195, "highest_NQR_line_MHz": 0.149}, "H8": {"Vzz_1e21_V_per_m2": 2.97, "asymmetry": 0.06, "isotope": "2H", "quadrupole_coupling_size_MHz": 0.205, "highest_NQR_line_MHz": 0.157}, "H9": {"Vzz_1e21_V_per_m2": 2.92, "asymmetry": 0.05, "isotope": "2H", "quadrupole_coupling_size_MHz": 0.202, "highest_NQR_line_MHz": 0.154}, "H10": {"Vzz_1e21_V_per_m2": 2.81, "asymmetry": 0.04, "isotope": "2H", "quadrupole_coupling_size_MHz": 0.194, "highest_NQR_line_MHz": 0.148}, "H11": {"Vzz_1e21_V_per_m2": 2.72, "asymmetry": 0.09, "isotope": "2H", "quadrupole_coupling_size_MHz": 0.188, "highest_NQR_line_MHz": 0.145}, "H12": {"Vzz_1e21_V_per_m2": 2.78, "asymmetry": 0.09, "isotope": "2H", "quadrupole_coupling_size_MHz": 0.192, "highest_NQR_line_MHz": 0.149}, "H13": {"Vzz_1e21_V_per_m2": 2.77, "asymmetry": 0.03, "isotope": "2H", "quadrupole_coupling_size_MHz": 0.191, "highest_NQR_line_MHz": 0.145}, "H14": {"Vzz_1e21_V_per_m2": 2.83, "asymmetry": 0.22, "isotope": "2H", "quadrupole_coupling_size_MHz": 0.196, "highest_NQR_line_MHz": 0.158}, "H15": {"Vzz_1e21_V_per_m2": 2.82, "asymmetry": 0.04, "isotope": "2H", "quadrupole_coupling_size_MHz": 0.195, "highest_NQR_line_MHz": 0.148}, "O1": {"Vzz_1e21_V_per_m2": 15.5, "asymmetry": 0.6, "isotope": "17O", "quadrupole_coupling_size_MHz": 9.61, "highest_NQR_line_MHz": 2.72}, "O2": {"Vzz_1e21_V_per_m2": -14.1, "asymmetry": 0.2, "isotope": "17O", "quadrupole_coupling_size_MHz": 8.75, "highest_NQR_line_MHz": 2.6}, "O3": {"Vzz_1e21_V_per_m2": 15.8, "asymmetry": 0.68, "isotope": "17O", "quadrupole_coupling_size_MHz": 9.78, "highest_NQR_line_MHz": 2.73}, "O4": {"Vzz_1e21_V_per_m2": -13.3, "asymmetry": 0.37, "isotope": "17O", "quadrupole_coupling_size_MHz": 8.24, "highest_NQR_line_MHz": 2.41}, "O5": {"Vzz_1e21_V_per_m2": 17.4, "asymmetry": 0.61, "isotope": "17O", "quadrupole_coupling_size_MHz": 10.8, "highest_NQR_line_MHz": 3.04}, "N": {"Vzz_1e21_V_per_m2": -5.8, "asymmetry": 0.7, "Vzz_axis": "at 85° to the line to its nearest atom, an H", "isotope": "14N", "quadrupole_coupling_size_MHz": 2.87, "highest_NQR_line_MHz": 2.65}}}, "ground_state": {"method": "r²SCAN+rVV10", "program": "dft", "energy_above_hull_meV_per_atom": 202, "magnetic_order": "none"}, "notes_on_the_results": {"notes": ["By Löwdin's projections, N's p orbital along the axis of Vzz holds 1.53 electrons, and the two across it 1.25 each on average. These counts move charge from anions to cations, so they compare only between sites with like neighbours, and to about 0.03 electron. In our tests such counts followed large changes of a gradient, but not always those of about 10%.", "Where the asymmetry is near 1, Vzz's sign and axis say little.", "The remaining notes are on the crystal's structure and ground state.", "Its volume ends 8% smaller than in the measured structure from which it began. The calculation leaves out thermal and zero-point expansion."]}, "run_times": {"this_property": ["r²SCAN+rVV10 single point with electric field gradients (70 atoms, 72 k-points): 17 s on 16 vCPUs (AMD EPYC).", "r²SCAN+rVV10 single point (70 atoms, 72 k-points): 57 s on 16 vCPUs (Intel Xeon).", "Together these used 20 vCPU-minutes."]}}